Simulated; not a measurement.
{"formula": "LaMnInTe3", "space_group": "Pnma", "property": "magnetic ordering temperature, exchange couplings and magnons", "method": {"name": "r²SCAN linear response, with a classical Monte Carlo", "program": "The DFT code and UppASD 6.0.2", "known_error": "On insulators it came within a fifth of the measured ordering temperature for 10 of 16 in our first test, but within a quarter for only 3 of 11 in a second, where it gave 0.5 to 5 times the measured one."}, "notes": ["The spins are turned slightly, with all the electrons free to relax, and the energy is mapped on E = −Σ J e·e over pairs of unit vectors, so a positive J favours parallel spins.", "The response is on a k-mesh of 16 points, with 492 empty bands and a smearing of 0.05 eV.", "The Curie–Weiss temperature is much rougher than an ordering temperature, and can have the wrong sign where couplings compete.", "A coupling's neighbours are the number of such pairs that an atom of its first site has, on average.", "With the same couplings, quantum spins S would have mean-field and Curie–Weiss temperatures (S + 1)/S times as large as these classical ones.", "For Cr, Mn, Fe and Ni, r²SCAN's couplings are about 1.1 to 1.7 times too strong (judging by Alaei et al., arXiv:2504.15764). Classical spins order too low, which partly hides that in the temperature.", "The values leave out spin–orbit coupling.", "The remaining notes are on the crystal's structure and ground state.", "Without a U, the gap in r²SCAN+rVV10 of a compound with moments on an open d shell can be several times too narrow.", "r²SCAN+rVV10 can choose the wrong magnetic order, or give one to a crystal that really has none."], "caution": "Some of these results are doubtful; see the notes after them.", "values": {"neel_temperature_K": null, "mean_field_temperature_K": 175, "curie_weiss_temperature_K": -239, "model_keeps_the_order": true, "magnon_bandwidth_meV": 20, "mean_spins_with_what_they_induce_μB": {"Mn": 4.89}, "chief_couplings": [{"pair": "Mn–Mn", "distance_Å": 4.6, "neighbours": 2, "spins": "opposed", "J_meV": -21.9}, {"pair": "Mn–Mn", "distance_Å": 6.56, "neighbours": 2, "spins": "parallel", "J_meV": -0.6}, {"pair": "Mn–Mn", "distance_Å": 6.91, "neighbours": 4, "spins": "half opposed", "J_meV": -0.33}, {"pair": "Mn–Mn", "distance_Å": 8.02, "neighbours": 4, "spins": "opposed", "J_meV": -0.8}, {"pair": "Mn–Mn", "distance_Å": 8.3, "neighbours": 2, "spins": "half opposed", "J_meV": -4.1}, {"pair": "Mn–Mn", "distance_Å": 9.49, "neighbours": 4, "spins": "half opposed", "J_meV": -0.9}]}, "structure": {"cell": {"a": 12.809, "b": 4.604, "c": 13.02}, "sites": [["La", "4c", 0.0136, 0.25, 0.1821], ["Mn", "4c", 0.26, 0.25, 0.8051], ["In", "4c", 0.1749, 0.25, 0.4994], ["Te", "4c", 0.1074, 0.25, 0.9453], ["Te", "4c", 0.2745, 0.25, 0.1966], ["Te", "4c", 0.4632, 0.25, 0.8587]], "relaxed_in": "r²SCAN+rVV10", "starting_structure": "a calculated one from the Open Quantum Materials Database"}, "ground_state": {"method": "r²SCAN+rVV10", "program": "dft", "energy_above_hull_meV_per_atom": 79, "magnetic_order": "antiferromagnetic"}, "notes_on_the_results": {"notes": ["In this calculation it is an insulator.", "All of one atom's couplings add up to: Mn +45.4 meV. In such a sum each counts as positive where it favours this order. The model fades them out between 7 and 14 Å, and each sum is of the faded ones, though the chief couplings are given whole. In the model, parallel spins lie 54 meV per spin above this order, with the structure held.", "This order isn't quite stable in the model, but cooling it in UppASD finds nothing that is lower by a thousandth of its energy.", "In a classical Monte Carlo (UppASD) it orders at 25 K, against 175 K in mean field. Its couplings of over a twentieth of the strongest join the spins only into chains. The Monte Carlo's figure then rests on what little holds the order together, and on the shape of the sample that was simulated, so it isn't given as a value. Whether and where the real crystal orders would also depend on quantum fluctuations and on the anisotropy, which is left out.", "The magnons are from linear spin-wave theory without anisotropy, and long waves travel at 13 km/s in the fastest direction and 1.0 in the slowest. But the long waves depend too much on distant couplings for that to be given as a value."]}, "run_times": {"this_property": ["r²SCAN single point (48 atoms, 12 k-points, spin-polarised, light settings): 36 s on 16 vCPUs (AMD EPYC).", "r²SCAN single point with exchange couplings (48 atoms, 16 k-points, spin-polarised): 19 min on 32 vCPUs (Intel Xeon).", "UppASD, classical Heisenberg Monte Carlo temperature scan with the model's ground state and spin waves (8 spins and 236 couplings per cell, supercells of some thousands of spins): 58 s on 16 vCPUs (AMD EPYC).", "Together these used 11 vCPU-hours."]}}